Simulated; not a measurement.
{"reaction": "W(NtBu)2Et2 → W(NtBu)2Et + Et", "what": "Loss of Et from bis(tert-butylimido)diethyltungsten as a radical, in the gas", "ligands": {"NtBu": "tert-butylimido", "Et": "ethyl"}, "about": "Each species is calculated as one uncharged molecule in vacuum, in its lowest form found, whatever its form in a real solid, liquid or vapour. Molecules are chosen to fill series, and some have never been made.", "series": ["Loss of X from W(NtBu)2X2 as a radical, in the gas"], "method": {"program": "The DFT code, in Gaussian basis sets, with all electrons and scalar relativity (X2C).", "structures": "Shapes, conformers and spins were searched with the learned potential OrbMol-v2. The lowest few of each spin were then relaxed in PBE0-D3(BJ), which also gave the harmonic vibrations. That used x2c-TZVPPall on C and H, and the energies' basis on other atoms.", "energies": "Single points on those structures, each with a search for lower electronic states, in x2c-TZVPPall (quadruple zeta from K on) with added diffuse functions, and with no counterpoise correction. Open shells are unrestricted, and so is a singlet where that lowers it. Each species has the spin that is lowest in ωB97M-V, which is the main method. ωB97M(2) is a double hybrid. Its second-order term can fail badly for a partly filled d shell, above all in the first row.", "thermal_terms": "An ideal gas at 1 bar, of rigid rotors with PBE0-D3(BJ)'s unscaled harmonic vibrations. The entropy of modes under about 100 cm⁻¹ is damped by Grimme's formula. Only one conformer counts, so entropies and free energies of floppy molecules are rough. All the methods share these terms, and the spin–orbit shift.", "charges_and_bond_orders": "Intrinsic charges and spin populations come from the DFT code's own form of intrinsic atomic orbitals, and bond orders are Wiberg–Mayer indices in similar orbitals.", "spin_orbit_coupling": "Its shift is that of self-consistent two-component PBE0, in a triple-zeta basis with spin–orbit core potentials on heavy atoms. A light degenerate radical has its first-order lowering instead, and a free F, Cl or Br atom has its hydride's shift plus that lowering (an atom's from the DFT code's built-in PBE atom)."}, "check_against_measurements": "On 30 measured transition metals' bond enthalpies (nearly all to F, Cl or methyl, and none of them to Zr or Hf), ωB97M-V is off by a mean of 18 kJ/mol (4.8%), and passes the marks that were set beforehand. Its changes between like molecules are 23% off, and 47 of the 49 clear ones have the right sign. The other methods' mean errors are PBE0-D3(BJ) 3.7%, r²SCAN-D4 6.2%, ωB97M(2) 5.3%, CCSD(T) 3.8% on 25. CCSD(T)'s leaves out 1 case with a free Cu atom or opposed spins, withheld by a rule made after this check showed that such values can be far off.", "check_of_the_search": "Of 139 random reactions that were searched again, with 2.5 times the effort and other random starts, 0 of 263 species and 2 of 32 saddles came out over 4 kJ/mol lower. The largest fall in a barrier was 41 kJ/mol (13%). The reaction enthalpies moved by a mean of 0.1 kJ/mol (0.04%). That leaves out 1 whose repeat hadn't ended.", "products_less_reactants": {"enthalpy_at_298_K_kJ_per_mol": {"ωB97M-V": 312.8, "PBE0-D3(BJ)": 307.8, "r²SCAN-D4": 295.6, "ωB97M(2)": 320.9}, "agreement": "The 4 values agree on its sign. They span 25 kJ/mol, or 8% of ωB97M-V's.", "its_parts_kJ_per_mol": {"ωB97M-V electronic energy": 325.0, "spin–orbit shift": -1.0, "PBE0-D3(BJ) zero-point energy": -13.7, "heating to 298 K": 2.6}, "PBE0-D3(BJ)_entropy_at_298_K_J_per_mol_K": 201, "ωB97M-V_Gibbs_energy_at_1_bar_kJ_per_mol": {"298 K": 253, "500 K": 211, "700 K": 169}, "D3(BJ)_dispersion's_part_of_PBE0's_value_kJ_per_mol": 16.7}, "the_broken_bond_in_PBE0-D3(BJ)": {"ligand": "Et", "distances_Å": {"W–C": 2.124}, "bond_order": 0.81, "relaxed_force_constant_N_per_m": 225, "ligand's_intrinsic_charge_e": -0.32, "ligand's_Bader_charge_e": -0.41, "electronic_energy_to_part_the_unrelaxed_fragments_kJ_per_mol": 357, "their_relaxation_afterwards_kJ_per_mol": {"the rest": -3, "the ligand": -33}}, "ceilings_on_the_rate": {"method": "A rough ceiling, as no path was searched: the equilibrium constant, times the rate at which the two products would rejoin if every collision of hard spheres 5 Å across did so, and at most kT/h. A barrier to rejoining, a change of spin or the need to line up makes the real rate lower, perhaps by powers of ten. It's the forward rate alone, in the high-pressure limit, so a small molecule at a reactor's pressure can be far slower, and a surface far faster. The rates aren't checked against measurements, and an error of 10 kJ/mol changes one 8-fold at 300 °C. The methods share their entropies, whose error can be tenfold too, and isn't in the spread.", "200 °C": {"log10_of_the_rate_per_s": {"ωB97M-V": -14.0, "PBE0-D3(BJ)": -13.5, "r²SCAN-D4": -12.1, "ωB97M(2)": -14.9}, "spread_across_methods_in_powers_of_ten": 2.8, "in_ωB97M-V": {"set_by": "the products' parting", "ΔH_kJ_per_mol": 312, "log10_of_the_prefactor_of_exp(−ΔH/RT)_per_s": 20.4}}, "300 °C": {"log10_of_the_rate_per_s": {"ωB97M-V": -8.0, "PBE0-D3(BJ)": -7.5, "r²SCAN-D4": -6.4, "ωB97M(2)": -8.7}, "spread_across_methods_in_powers_of_ten": 2.3, "in_ωB97M-V": {"set_by": "the products' parting", "ΔH_kJ_per_mol": 311, "log10_of_the_prefactor_of_exp(−ΔH/RT)_per_s": 20.3}}, "400 °C": {"log10_of_the_rate_per_s": {"ωB97M-V": -3.8, "PBE0-D3(BJ)": -3.4, "r²SCAN-D4": -2.4, "ωB97M(2)": -4.4}, "spread_across_methods_in_powers_of_ten": 2.0, "in_ωB97M-V": {"set_by": "the products' parting", "ΔH_kJ_per_mol": 310, "log10_of_the_prefactor_of_exp(−ΔH/RT)_per_s": 20.3}}}, "species": [{"species": "W(NtBu)2Et2", "name": "bis(tert-butylimido)diethyltungsten", "formula": "C12H28N2W", "spin": "singlet", "starts_relaxed": {"by the learned potential": 64, "by DFT, until clearly higher": 2}, "in_PBE0-D3(BJ)": {"bonds_to_the_centre": [{"ligand": "NtBu", "count": 2, "distances_Å": {"W–N": 1.746}, "bond_order": 1.9, "relaxed_force_constant_N_per_m": 750, "ligand's_intrinsic_charge_e": -0.39}, {"ligand": "Et", "count": 2, "distances_Å": {"W–C": 2.124}, "bond_order": 0.81, "relaxed_force_constant_N_per_m": 225, "ligand's_intrinsic_charge_e": -0.32}], "angles_degrees": {"C–W–C": [114], "C–W–N": [106, 107, 108], "N–W–N": [115]}, "centre's_charge_e": {"intrinsic": 1.4, "Bader": 2.32}, "dipole_moment_D": 0.35, "highest_filled_level_eV": -6.48, "orbital_gap_eV": 5.38, "zero_point_energy_kJ_per_mol": 1002.2, "entropy_at_298_K_J_per_mol_K": 642, "strongest_harmonic_infrared_bands_[cm⁻¹,km/mol]": [[1307, 396], [1362, 160], [3023, 94], [3048, 154], [3133, 277]], "atoms_Å": "W 0.000 0.000 0.000; C 3.548 0.891 -1.814; C 2.902 -0.321 -1.142; C 2.720 -1.443 -2.162; C 3.772 -0.799 0.019; N 1.624 0.082 -0.635; H 3.663 1.705 -1.097; H 2.926 1.244 -2.637; H 4.533 0.631 -2.208; H 2.261 -2.313 -1.692; H 2.074 -1.114 -2.977; H 3.683 -1.744 -2.580; H 3.889 -0.004 0.756; H 3.310 -1.656 0.512; H 4.762 -1.093 -0.337; C -0.835 -3.572 -1.169; C -0.672 -3.051 0.258; C 0.606 -3.610 0.880; C -1.880 -3.455 1.102; N -0.608 -1.620 0.230; H -0.908 -4.662 -1.175; H 0.017 -3.277 -1.782; H -1.739 -3.160 -1.620; H 1.475 -3.324 0.285; H 0.739 -3.217 1.889; H 0.565 -4.700 0.932; H -1.775 -3.075 2.119; H -1.973 -4.543 1.144; H -2.795 -3.043 0.675; C -1.436 1.069 2.401; C 0.006 0.918 1.915; H -1.882 0.099 2.625; H -2.077 1.554 1.656; H -1.497 1.683 3.305; H 0.487 1.897 1.801; H 0.607 0.363 2.639; C -0.897 2.455 -1.456; C -1.253 0.969 -1.415; H -0.889 2.909 -0.459; H 0.093 2.612 -1.888; H -1.616 3.029 -2.049; H -2.288 0.822 -1.083; H -1.183 0.521 -2.409"}}, {"species": "W(NtBu)2Et", "name": "bis(tert-butylimido)(ethyl)tungsten", "formula": "C10H23N2W", "spin": "doublet", "⟨S²⟩_in_ωB97M-V": 0.756, "starts_relaxed": {"by the learned potential": 40, "by DFT, until clearly higher": 2}, "in_PBE0-D3(BJ)": {"bonds_to_the_centre": [{"ligand": "NtBu", "count": 2, "distances_Å": {"W–N": 1.745}, "bond_order": 1.95, "relaxed_force_constant_N_per_m": 749, "ligand's_intrinsic_charge_e": -0.39}, {"ligand": "Et", "count": 1, "distances_Å": {"W–C": 2.116}, "bond_order": 0.82, "relaxed_force_constant_N_per_m": 214, "ligand's_intrinsic_charge_e": -0.33}], "angles_degrees": {"C–W–N": [108, 109], "N–W–N": [115]}, "centre's_charge_e": {"intrinsic": 1.12, "Bader": 1.91}, "centre's_intrinsic_spin_population": 1.02, "dipole_moment_D": 0.53, "highest_filled_level_eV": -5.34, "orbital_gap_eV": 3.51, "zero_point_energy_kJ_per_mol": 832.7, "entropy_at_298_K_J_per_mol_K": 588, "strongest_harmonic_infrared_bands_[cm⁻¹,km/mol]": [[1300, 359], [1356, 116], [3049, 149], [3131, 170], [3137, 120]], "atoms_Å": "W 0.000 0.000 0.000; C 3.170 -2.582 0.122; C 2.555 -1.591 -0.865; C 3.558 -0.486 -1.186; C 2.143 -2.317 -2.145; N 1.385 -1.028 -0.258; H 4.061 -3.045 -0.308; H 2.453 -3.367 0.368; H 3.452 -2.073 1.045; H 4.468 -0.906 -1.621; H 3.825 0.060 -0.279; H 3.130 0.221 -1.898; H 1.680 -1.619 -2.845; H 1.422 -3.103 -1.919; H 3.012 -2.769 -2.627; C 0.429 1.484 -3.402; C 0.194 2.290 -2.125; C 1.435 3.113 -1.784; C -1.010 3.213 -2.308; N -0.094 1.392 -1.046; H 0.622 2.150 -4.245; H 1.285 0.820 -3.280; H -0.446 0.874 -3.633; H 2.296 2.460 -1.636; H 1.273 3.677 -0.864; H 1.663 3.816 -2.588; H -1.902 2.631 -2.545; H -1.200 3.774 -1.392; H -0.830 3.922 -3.120; C -2.150 -1.689 -1.611; C -1.765 -1.142 -0.243; H -1.374 -2.351 -1.999; H -2.276 -0.879 -2.332; H -3.085 -2.255 -1.579; H -2.559 -0.475 0.132; H -1.676 -1.966 0.481"}}, {"species": "Et", "name": "ethyl radical", "formula": "C2H5", "smiles": "[CH2]C", "spin": "doublet", "⟨S²⟩_in_ωB97M-V": 0.753}], "run_times": ["search over shapes, conformers and spins, with the learned potential OrbMol-v2, 3 runs (7 to 43 atoms): 14 to 1,003 s each on 4 vCPUs (AMD EPYC, Intel Xeon).", "PBE0-D3(BJ) relaxations and vibrations, in the DFT code, 2 runs (36 to 43 atoms): 1,081 to 1,522 s each on 16 vCPUs (AMD EPYC).", "single points in four functionals, with PBE0's charges and bond orders, in the DFT code, 2 runs (36 to 43 atoms): 437 to 460 s each on 16 vCPUs (AMD EPYC).", "PBE0-D3(BJ) relaxations and vibrations, in the DFT code (7 atoms): 20 s on 4 vCPUs (AMD EPYC).", "single points in four functionals, with PBE0's charges and bond orders, in the DFT code (7 atoms): 19 s on 4 vCPUs (AMD EPYC).", "PBE0 single points without and with spin–orbit coupling, in the DFT code, 2 runs (36 to 43 atoms): 44 to 199 s each on 16 vCPUs (AMD EPYC).", "PBE0 single points without and with spin–orbit coupling, in the DFT code (7 atoms): 6 s on 4 vCPUs (AMD EPYC).", "PBE0-D3(BJ) single points of the two unrelaxed fragments, in the DFT code (36 atoms): 37 s on 16 vCPUs (AMD EPYC)."]}